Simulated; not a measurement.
{"material": "Ag(001) on Ti₂N(111) (anti-rutile structure)", "family": "metal films on conducting carbides and nitrides", "design": {"metal": "Ag(001)", "substrate": "Ti2N(111)"}, "interface": "Ag(001) on Ti₂N(111) (anti-rutile structure)", "metal_structure": "fcc", "model": "A clean film on a clean face, at 0 K. It is strained to a common cell with at least six of its atoms to a layer, and never to a smaller one or a multiple of that, even where the two lattices match, so it usually meets the face at many different sites. The work of adhesion is the work to part them, or twice the metal's surface energy if that is less. The contact angle follows from it by the Young–Dupré equation.", "method": "r²SCAN+rVV10 with PAW at 450 eV, in the DFT code. The learned potential PET-MAD searched for the face's reconstruction and the film's placing, and DFT relaxed the lowest that it found, with the ceramic's lower half held and the film's outer layers rigid. There is no dipole correction. Each material's crystal and surface energy, and an insulator's band edges, were calculated once beforehand, and aren't among this design's timed runs.", "check_against_measurements": {"summary": "The work of adhesion was compared with published wetting, mostly read at second hand (Samsonov 1980, Xiao 1996, Nicholas 1998, Frage 2002, and others). Nearly all is of liquid drops, whose works were divided by 0.78, the median ratio of the liquids' measured tensions to the calculated surface energies. Only six pairs on these crystals were scored, too few for a verdict. Changes between Ag, Cu, Co and Ni on TiN were 0.89 J/m² off, against 1.68 for predicting none. The one change of substrate was 2.7 J/m² off, against a single doubtful angle for Co on ZrN, so the least change is supported only for a change of metal. On TiN and TiC, Ag, Cu, Co and Sn came out 0.5 to 1.2 J/m² too high. Pairs that reacted in the laboratory or were disputed were left out, though some are allowed here, such as Co on TiC. The angle was not scored, and the height is unchecked. Those six are all on the rock salt structure. Two that were found later, Cu on Mo₂C and Ag on Ti₂SnC, were missed by 0.1 and 0.2 J/m². The second was calculated to wet fully, so its value is just twice silver's surface energy. The other structures are unchecked, as are films of Sb, Bi and compounds.", "properties": {"work of adhesion": {"bar": "missed, with an error in a change of 1.30 J/m² where at most 0.45 was allowed, on 4 independent changes where 8 were needed", "least_change_taken_as_resolved": "1.5 J/m²"}}}, "caution": "Some of these results are doubtful; see the notes after them.", "work_of_adhesion_J_per_m2": 2.26, "work_to_part_J_per_m2": 2.26, "work_to_part_before_sides_relax_J_per_m2": 2.51, "work_to_part_by_PET_MAD_J_per_m2": 1.95, "given_back_as_sides_relax_J_per_m2": {"film": 0.14, "ceramic": 0.11}, "contact_angle_degrees": 42, "metal_surface_energy_J_per_m2": 1.29, "ceramic_surface_energy_mean_of_both_faces_J_per_m2": 2.54, "first_layer_above_highest_ceramic_atom_angstrom": 2.19, "first_layer_to_nearest_ceramic_atom": {"Ag–Ti": {"least_angstrom": 2.7, "mean_angstrom": 2.91, "film_atoms": 8, "film_atoms_near_the_least": 5, "near_means_within_angstrom": 0.35}, "Ag–N": {"least_angstrom": 2.39, "mean_angstrom": 2.99, "film_atoms": 8, "film_atoms_near_the_least": 4, "near_means_within_angstrom": 0.35}}, "in_the_top_angstrom_of_a_cell_of_the_bare_face": "2 N and 4 Ti", "area_angstrom2": 64.2, "film_principal_strains": [0.0055, -0.039], "angle_as_laid_between_film_shortest_in_plane_bond_and_face_shortest_repeat_degrees": 0.0, "k_mesh": [5, 3, 1], "crystals": ["Ti₂N is indexed in P42/mnm, with a = 4.925 Å, c = 3.019 Å, as DFT relaxed it. It started from the Crystallography Open Database's entry 1100031, which PET-MAD relaxed first."], "structure_relaxed_by_PET_MAD": {"cell_angstrom": [[5.776, 0.0, 0.0], [-2.622, 11.114, 0.0], [0.0, 0.0, 26.841]], "elements": ["Ti", "Ti", "Ti", "Ti", "Ti", "Ti", "N", "N", "Ti", "Ti", "N", "N", "Ti", "Ti", "N", "N", "Ti", "Ti", "Ti", "Ti", "Ti", "Ti", "N", "N", "Ti", "Ti", "Ti", "Ti", "Ti", "Ti", "N", "N", "Ti", "Ti", "N", "N", "Ti", "Ti", "Ti", "Ti", "Ti", "Ti", "N", "N", "Ti", "Ti", "N", "N", "Ag", "Ag", "Ag", "Ag", "Ag", "Ag", "Ag", "Ag", "Ag", "Ag", "Ag", "Ag", "Ag", "Ag", "Ag", "Ag", "Ag", "Ag", "Ag", "Ag", "Ag", "Ag", "Ag", "Ag", "Ag", "Ag", "Ag", "Ag", "Ag", "Ag", "Ag", "Ag"], "positions_angstrom": [[2.951, 2.21, 5.558], [-1.248, 7.767, 5.558], [0.097, 2.614, 5.78], [1.674, 8.171, 5.78], [4.093, 4.924, 5.756], [-0.106, 10.481, 5.756], [1.325, 1.003, 5.5], [2.902, 6.56, 5.5], [1.266, 5.348, 5.914], [2.843, 10.905, 5.914], [4.2, 3.179, 6.795], [0.001, 8.736, 6.795], [1.386, 1.049, 7.736], [2.963, 6.606, 7.736], [1.295, 5.35, 7.95], [2.872, 10.907, 7.95], [4.272, 1.461, 7.94], [0.072, 7.018, 7.94], [2.548, 3.717, 7.915], [-1.65, 9.274, 7.915], [-0.356, 4.132, 8.15], [1.222, 9.689, 8.15], [2.622, 1.981, 9.091], [-1.577, 7.538, 9.091], [1.456, 5.35, 10.03], [3.017, 10.893, 10.02], [2.75, 0.354, 10.375], [4.35, 5.928, 10.395], [0.901, 2.495, 10.14], [2.49, 8.054, 10.178], [-0.25, 4.203, 10.246], [1.317, 9.745, 10.253], [3.775, 3.092, 10.38], [-0.421, 8.627, 10.407], [0.888, 0.893, 11.366], [2.502, 6.448, 11.397], [-0.122, 4.13, 12.301], [1.416, 9.702, 12.327], [2.945, 4.838, 12.619], [-1.313, 10.397, 12.604], [4.878, 1.326, 12.336], [0.736, 6.894, 12.421], [3.9, 3.079, 12.472], [-0.311, 8.637, 12.516], [2.16, 2.025, 12.609], [3.763, 7.557, 12.695], [-1.001, 5.844, 12.592], [3.133, 0.296, 12.558], [3.13, 11.662, 14.842], [1.701, 14.173, 14.931], [2.425, 16.978, 15.059], [2.865, 19.86, 15.069], [5.935, 11.636, 15.059], [4.51, 14.547, 14.78], [-0.496, 17.276, 14.941], [-0.028, 20.043, 14.848], [1.231, 10.147, 17.133], [1.121, 12.941, 17.28], [0.891, 15.736, 17.1], [1.185, 18.537, 17.104], [4.095, 10.205, 17.102], [4.018, 12.996, 17.138], [3.818, 15.753, 17.181], [4.092, 18.504, 17.185], [2.488, 11.572, 19.304], [2.554, 14.351, 19.304], [2.621, 17.129, 19.304], [2.688, 19.908, 19.304], [5.376, 11.572, 19.304], [5.443, 14.351, 19.304], [-0.267, 17.129, 19.304], [-0.2, 19.908, 19.304], [1.01, 10.183, 21.341], [1.077, 12.961, 21.341], [1.144, 15.74, 21.341], [1.21, 18.518, 21.341], [3.899, 10.183, 21.341], [3.965, 12.961, 21.341], [4.032, 15.74, 21.341], [4.098, 18.518, 21.341]]}, "structure_relaxed_by_DFT": {"cell_angstrom": [[5.776, 0.0, 0.0], [-2.622, 11.114, 0.0], [0.0, 0.0, 26.841]], "elements": ["Ti", "Ti", "Ti", "Ti", "Ti", "Ti", "N", "N", "Ti", "Ti", "N", "N", "Ti", "Ti", "N", "N", "Ti", "Ti", "Ti", "Ti", "Ti", "Ti", "N", "N", "Ti", "Ti", "Ti", "Ti", "Ti", "Ti", "N", "N", "Ti", "Ti", "N", "N", "Ti", "Ti", "Ti", "Ti", "Ti", "Ti", "N", "N", "Ti", "Ti", "N", "N", "Ag", "Ag", "Ag", "Ag", "Ag", "Ag", "Ag", "Ag", "Ag", "Ag", "Ag", "Ag", "Ag", "Ag", "Ag", "Ag", "Ag", "Ag", "Ag", "Ag", "Ag", "Ag", "Ag", "Ag", "Ag", "Ag", "Ag", "Ag", "Ag", "Ag", "Ag", "Ag"], "positions_angstrom": [[2.951, 2.21, 5.558], [-1.248, 7.767, 5.558], [0.097, 2.614, 5.78], [1.674, 8.171, 5.78], [4.093, 4.924, 5.756], [-0.106, 10.481, 5.756], [1.325, 1.003, 5.5], [2.902, 6.56, 5.5], [1.266, 5.348, 5.914], [2.843, 10.905, 5.914], [4.2, 3.179, 6.795], [0.001, 8.736, 6.795], [1.386, 1.049, 7.736], [2.963, 6.606, 7.736], [1.295, 5.35, 7.95], [2.872, 10.907, 7.95], [4.272, 1.461, 7.94], [0.072, 7.018, 7.94], [2.548, 3.717, 7.915], [-1.65, 9.274, 7.915], [-0.356, 4.132, 8.15], [1.222, 9.689, 8.15], [2.622, 1.981, 9.091], [-1.577, 7.538, 9.091], [1.434, 5.366, 10.027], [3.0, 10.906, 10.017], [2.719, 0.322, 10.336], [4.316, 5.893, 10.351], [0.913, 2.49, 10.15], [2.505, 8.052, 10.184], [-0.259, 4.194, 10.228], [1.31, 9.737, 10.236], [3.795, 3.051, 10.355], [-0.395, 8.587, 10.382], [0.905, 0.877, 11.377], [2.514, 6.439, 11.401], [-0.143, 4.111, 12.264], [1.405, 9.681, 12.294], [2.932, 4.802, 12.586], [-1.316, 10.351, 12.591], [4.893, 1.3, 12.329], [0.75, 6.868, 12.42], [3.896, 3.047, 12.468], [-0.306, 8.6, 12.52], [2.17, 1.978, 12.62], [3.77, 7.507, 12.702], [-1.007, 5.814, 12.592], [3.134, 0.264, 12.561], [3.076, 11.677, 14.825], [1.586, 14.161, 14.836], [2.456, 16.942, 15.014], [2.872, 19.818, 15.008], [5.87, 11.61, 15.03], [4.409, 14.552, 14.699], [-0.468, 17.264, 14.908], [-0.018, 20.045, 14.797], [1.229, 10.145, 17.059], [1.162, 12.934, 17.193], [0.962, 15.726, 17.05], [1.192, 18.525, 17.033], [4.096, 10.19, 17.038], [4.053, 12.993, 17.078], [3.895, 15.757, 17.13], [4.095, 18.512, 17.116], [2.502, 11.57, 19.2], [2.569, 14.349, 19.2], [2.635, 17.127, 19.2], [2.702, 19.906, 19.2], [5.39, 11.57, 19.2], [5.457, 14.349, 19.2], [-0.253, 17.127, 19.2], [-0.186, 19.906, 19.2], [1.025, 10.181, 21.237], [1.091, 12.96, 21.237], [1.158, 15.738, 21.237], [1.225, 18.516, 21.237], [3.913, 10.181, 21.237], [3.98, 12.96, 21.237], [4.046, 15.738, 21.237], [4.113, 18.516, 21.237]]}, "notes_on_the_results": {"warnings": ["The first layer's atoms have moved sideways against one another by 0.6 Å in rms, so that layer has turned or rearranged under the rest of the film, and the results are for that structure. In PET-MAD this placing takes 1.95 J/m² to part, against a median of 1.94 for all 16."]}, "run_times": ["search of a film's placings with PET-MAD (80 atoms): 76 s on 16 vCPUs (AMD EPYC).", "r²SCAN+rVV10 relaxation of a slab, 5 runs (32 to 80 atoms): 67 to 379 s each on 16 vCPUs (AMD EPYC, Intel Xeon)."]}